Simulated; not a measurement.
{"title": "H₂O breaking the Ge–Ge back bond of (*Ge)₃Ge(OCH₃), on Ge(111), with one H on each top Ge atom", "sort": "cleavage of a back bond", "process": "chemical etching, by neutral molecules or atoms in a vacuum, with no ions, light or solvent", "equation": "(*Ge)₃Ge(OCH₃) + H₂O(g) → (*Ge)₂Ge(OCH₃)(OH) + *GeH", "notation": "A star marks an atom that is bound to the rest of the solid, a dot a dangling bond, and (g) one molecule or atom in the gas.", "surface": "Ge(111), with one H on each top Ge atom. On the reacting Ge atom, OCH₃ took the place of H.", "molecules": ["H₂O, water"], "series": [{"series": "A molecule breaks one of a surface atom's bonds (the proton's relay: none; the surface: Ge(111), with one H on each top Ge atom; the site: 1; the bond: to *Ge (a back bond); the atom's end groups: (OCH₃); the atom's bonds to the solid: 3)", "what_changes": "the etchant", "here": "H₂O"}, {"series": "A molecule breaks one of a surface atom's bonds (the etchant: H₂O; the proton's relay: none; the surface: Ge(111), with one H on each top Ge atom; the site: 1; the bond: to *Ge (a back bond); the atom's bonds to the solid: 3)", "what_changes": "the atom's end groups", "here": "(OCH₃)"}, {"series": "A molecule breaks one of a surface atom's bonds (the etchant: H₂O; the proton's relay: none; the atom's end groups: (OCH₃); the atom's bonds to the solid: 3; the kind of bond: one to the solid)", "what_changes": "the surface and its site", "here": "Ge(111), with one H on each top Ge atom; site 1; (*Ge)₃Ge(OCH₃); bond to *Ge (a back bond)"}], "method": {"slab": "The slab was cut from the bulk crystal, with 3 bilayers and an H-capped back. The lowest bilayer and its H are held. For this record DFT relaxed all but the 27 held atoms of the slab's 76 (Ge₅₄CH₂₀O), in a periodic cell of 12.00 by 12.00 Å at 120° (1.25 nm²) that is 27.5 Å high. The cell's sides and the held atoms' places were set beforehand, with our DFT code, another plane-wave PAW code.", "dft": "Plane-wave PAW DFT in VASP 6.6.1, with a cutoff of 500 eV, a 2×2 mesh of k-points shifted from Γ by 0.5 and 0.5 of a step, Gaussian smearing of 0.01 eV and a dipole correction. Each gas is one molecule in a box, at the same cutoff. The PAW datasets are VASP's C_GW_new, Ge_GW, Ge_d, H_GW and O_GW_new, whose projectors are applied in real space on slabs. Of an element's two, the one with the d shell as valence is for its atoms in the bonds that the search named, those that leave, those bound to N, O or F before the step, and a gas's. Structures were converged on r²SCAN+rVV10's own forces, to 0.045 eV/Å unless a doubt says otherwise, by our optimiser, in which a learned potential only chooses the next point. Each energy is then a single point from a fresh start, with its total moment held at a whole number. Where a closed shell on a slab had orbitals that polarise easily, or a narrow gap, a start with opposed moments was tried too, and a triplet if that won, if the gap was narrow or, in r²SCAN+rVV10, if one atom had filled and empty levels close together. A molecule with a small gap was tried at other total moments. Other methods began from r²SCAN+rVV10's moments, and on a slab kept an open shell's total. The lowest state is given, and that search can miss a lower one. The values in HSE06-D3(BJ), rev-vdW-DF2 and RPBE are such single points on r²SCAN+rVV10's structures, and not those methods' own minima or saddles. RPBE has no dispersion term, so can put a state that dispersion binds, as it does a large adsorbed molecule, far too high. Short launches in RPBE start each run, seed its spins, and print the charges of r²SCAN+rVV10's orbitals, which they then hold still. Their energies and forces, of which VASP can warn, aren't used. HSE06's exact exchange is on VASP's coarser grid (PRECFOCK = Fast), which by an estimate puts about 1% of such cases off by 0.02 to 0.05 eV, or over 10% of a small value.", "search": "Paths were searched with the potential PET-MAD (PET-MAD-S 1.6, learned from r²SCAN without spin), with D3(BJ) added. From 3 choices of reacting atoms it relaxed 112 poses with the bonds half made, tried to climb from 16 of them to saddles, and drove the bonds from 10 other starts, and found 26 paths, repeats included. 3 of the lowest paths were then tried in DFT. The record gives one that runs downhill from the gas if there is one, and otherwise the lowest, preferring those without side reactions. Each saddle has a negative curvature in DFT, and was followed down on both sides. A lower path, or another reaction altogether, may exist. Any barrier between the gas and the path's start wasn't searched for in DFT. Beside those counts, a second search from 38 new starts, with another learned potential, offered DFT one further path. The path that is given came from it. The lowest product was also sought by a second search, from new starts.", "clusters": "A value “on a cluster” is the slab's in HSE06-D3(BJ), plus the named method's less HSE06-D3(BJ)'s on H18Ge7O2, which is cut from each structure around the reacting atoms, with H on its 14 cut bonds. A gas is its own cluster. Those runs are PySCF's, all-electron and scalar-relativistic (X2C), with density fitting and no counterpoise correction. The functionals are in x2c-TZVPPall with added diffuse functions, and the VV10 and rVV10 terms are evaluated on densities that were converged without them. Whatever the cluster leaves out, such as most of a molecule's binding by dispersion, stays the hybrid's. As a test of the cut, the change from r²SCAN+rVV10 to HSE06-D3(BJ) in the barrier differs by 0.04 eV between cluster and slab, or 2% of that value. In six steps of deposition, ωB97M-V's values on a cluster lay a mean 0.07 eV (6%) from its values on the whole slab in our DFT code, mostly binding more, and 0.19 eV (25%) for one adsorption.", "zero_point_terms": "They are harmonic, from the vibrations of 13 atoms at and around the reacting bonds, with all the others held. DFT's are from central differences of 0.03 Å, which soften the turning of an X–H, so that a free H₂'s or HF's reads up to about 200i cm⁻¹. "}, "known_errors": ["Where 17 saddles from the same search were set against experiments, mostly for small molecules on silicon and metals, r²SCAN+rVV10's energy from the gas was off by 0.38 eV on average (70% of their mean size), and too low in 16. Against seven measured activation energies of eliminations from silanes, halodisilanes and germanes in the gas, r²SCAN+rVV10 with zero-point terms was off by 0.18 eV on average (8%), and missed our mark on the changes between like reactions (0.28 eV off, or about 100% of their mean size). On those molecules ωB97M-V (7%) and CCSD(T) (5%) met our marks. The highest step of one atom's removal didn't predict the measured activation energies of eight whole etches of Si and SiO₂, and missed our mark. Three of those, all by halogens or their atoms, had a stage for which no path to a stable product was found, and the other five were off by 0.8 eV on average (about 80%). These checks, and any counts of repeated searches, are from calculations in our DFT code, another code. The quickest 26 of 28 steps that were searched afresh in both codes had the same sort of outcome, though in one a search found only a part of the path. Their r²SCAN+rVV10 barriers and other energies differed by a mean 0.018 eV (under 2%), and by at most 0.05 eV but for two reaction energies (0.13 and 0.28 eV), whose searches probably found different products. The other 2 weren't compared.", "In a random 44 steps with a whole barrier, a harder search from another seed moved that by a mean 0.04 eV (3%), and lowered no highest saddle by over 0.05 eV, but in two it found only a barrier 0.3 or 0.5 eV (5 or 48%) higher. Of eight with a partial or stray path, it lowered one by 1.05 eV (75% of those barriers' mean). Of 11 with no barrier, it gave a saddle in one. ", "Energies are electronic ones, extrapolated to no smearing, with no zero-point, thermal or entropy terms and no spin–orbit coupling. They hold for this slab and coverage, and the slab's size wasn't varied for this case."], "reacting_bonds": {"mechanism_searched": "The reacting Ge atom gains OH, and the Ge atom from which it parts gains H.", "site_and_mechanism": "directly", "bonds_to_form": ["Ge46–O77", "Ge37–H78"], "bonds_to_break": ["O77–H78", "Ge46–Ge37"]}, "outcome": "One saddle was found on the path.", "values": [{"quantity": "barrier", "definition": "The energy of the saddle less that of the path's start.", "eV": {"r²SCAN+rVV10": 2.07, "HSE06-D3(BJ)": 2.29, "rev-vdW-DF2": 2.06, "RPBE": 2.36, "ωB97M-V on a cluster": 2.32}, "agreement": "The slab's 3 methods with dispersion span 0.23 eV, or 11% of r²SCAN+rVV10's value.", "zero_point_term_to_add_eV": {"r²SCAN+rVV10": -0.14}}, {"quantity": "saddle's energy from the gas", "definition": "The energy of the saddle less that of the reactants apart. It's negative where the saddle lies below the gas's level.", "eV": {"r²SCAN+rVV10": 1.72, "HSE06-D3(BJ)": 1.95, "rev-vdW-DF2": 1.74, "RPBE": 2.28, "ωB97M-V on a cluster": 1.98}, "agreement": "The slab's 3 methods with dispersion agree on the sign, and span 0.23 eV, or 13% of r²SCAN+rVV10's value. RPBE, without dispersion, has the same sign as r²SCAN+rVV10.", "zero_point_term_to_add_eV": {"r²SCAN+rVV10": -0.07}}, {"quantity": "reverse barrier", "definition": "The energy of the saddle less that of the path's end.", "eV": {"r²SCAN+rVV10": 1.0, "HSE06-D3(BJ)": 1.04, "rev-vdW-DF2": 0.94, "RPBE": 1.0, "ωB97M-V on a cluster": 1.2}, "agreement": "The slab's 3 methods with dispersion span 0.10 eV, or 10% of r²SCAN+rVV10's value.", "zero_point_term_to_add_eV": {"r²SCAN+rVV10": -0.06}}, {"quantity": "adsorption energy", "definition": "The energy of the path's start less that of the reactants apart. It's negative where the gas binds, before it reacts. Only places near the reacting sites were searched.", "eV": {"r²SCAN+rVV10": -0.35, "HSE06-D3(BJ)": -0.34, "rev-vdW-DF2": -0.32, "RPBE": -0.07, "ωB97M-V on a cluster": -0.33}, "agreement": "The slab's 3 methods with dispersion agree on the sign, and span 0.03 eV, or 9% of r²SCAN+rVV10's value. RPBE, without dispersion, has the same sign as r²SCAN+rVV10.", "zero_point_term_to_add_eV": {"r²SCAN+rVV10": 0.06}}, {"quantity": "reaction energy", "definition": "The energy of the path's end less that of the reactants apart. It's negative where the step releases energy. The product is the minimum in which this path ends, and may not be the lowest.", "eV": {"r²SCAN+rVV10": 0.72, "HSE06-D3(BJ)": 0.9, "rev-vdW-DF2": 0.8, "RPBE": 1.29, "ωB97M-V on a cluster": 0.78}, "agreement": "The slab's 3 methods with dispersion agree on the sign, and span 0.18 eV, or 25% of r²SCAN+rVV10's value. RPBE, without dispersion, has the same sign as r²SCAN+rVV10.", "zero_point_term_to_add_eV": {"r²SCAN+rVV10": -0.01}}], "rate_constants": {"about": "log₁₀ of rates in s⁻¹ over one saddle at one site, by harmonic transition-state theory. Each takes its method's energies, and r²SCAN+rVV10's quantum vibrations of the atoms that the zero-point terms cover, with those under 50 cm⁻¹ raised to that. The spread is that of the methods with dispersion. It isn't the whole error, since tunnelling, other paths, anharmonic motion and the other atoms' entropy are left out. None is given where a barrier is too low for the theory, or from a molecule that the method binds by under 3kT. They haven't been checked against measurements, and aren't rates of growth or etching.", "tables": [{"of": "From the gas over the saddle. It's for a free site and an ideal gas at 1 Torr, and holds while adsorbed molecules mostly desorb again. None is given where they would mostly fill the site.", "rates": [{"celsius": 25, "log10_per_second": {"r²SCAN+rVV10": -25.2, "HSE06-D3(BJ)": -29.0, "rev-vdW-DF2": -25.5, "RPBE": -34.7, "ωB97M-V on a cluster": -29.6}, "spread_in_decades": 4.4}, {"celsius": 250, "log10_per_second": {"r²SCAN+rVV10": -13.4, "HSE06-D3(BJ)": -15.5, "rev-vdW-DF2": -13.5, "RPBE": -18.8, "ωB97M-V on a cluster": -15.8}, "spread_in_decades": 2.4}, {"celsius": 600, "log10_per_second": {"r²SCAN+rVV10": -6.9, "HSE06-D3(BJ)": -8.1, "rev-vdW-DF2": -7.0, "RPBE": -10.1, "ωB97M-V on a cluster": -8.4}, "spread_in_decades": 1.5}]}, {"of": "From the path's start over the saddle. The molecule can desorb instead, so this doesn't rank gases by how readily they react.", "rates": [{"celsius": 25, "log10_per_second": {"r²SCAN+rVV10": -21.1, "HSE06-D3(BJ)": -24.7, "rev-vdW-DF2": -21.0, "RPBE": null, "ωB97M-V on a cluster": -25.3}, "spread_in_decades": 4.3}, {"celsius": 250, "log10_per_second": {"r²SCAN+rVV10": -7.2, "HSE06-D3(BJ)": -9.3, "rev-vdW-DF2": -7.2, "RPBE": null, "ωB97M-V on a cluster": -9.6}, "spread_in_decades": 2.4}, {"celsius": 600, "log10_per_second": {"r²SCAN+rVV10": 0.2, "HSE06-D3(BJ)": -1.1, "rev-vdW-DF2": 0.2, "RPBE": null, "ωB97M-V on a cluster": -1.2}, "spread_in_decades": 1.4}]}, {"of": "Backwards from the path's end over the saddle.", "rates": [{"celsius": 25, "log10_per_second": {"r²SCAN+rVV10": -3.2, "HSE06-D3(BJ)": -3.9, "rev-vdW-DF2": -2.2, "RPBE": -3.1, "ωB97M-V on a cluster": -6.6}, "spread_in_decades": 4.4}, {"celsius": 250, "log10_per_second": {"r²SCAN+rVV10": 3.7, "HSE06-D3(BJ)": 3.3, "rev-vdW-DF2": 4.3, "RPBE": 3.7, "ωB97M-V on a cluster": 1.8}, "spread_in_decades": 2.5}, {"celsius": 600, "log10_per_second": {"r²SCAN+rVV10": 7.4, "HSE06-D3(BJ)": 7.1, "rev-vdW-DF2": 7.7, "RPBE": 7.4, "ωB97M-V on a cluster": 6.2}, "spread_in_decades": 1.5}]}]}, "notes": ["A separate search over sites and conformers found no product of this equation alone that lies more than 0.05 eV below this path's."], "states": {"about": "All of these are r²SCAN+rVV10's, unless a key names another method. An atom's number is its place in the cell, and a bonded neighbour is any atom within about 1.3 times the sum of the covalent radii, which at a saddle can be a mere contact. Energies count from the surface before the step, with any arriving gas far away. An imaginary wavenumber is from DFT's curvature along a direction that the optimiser's model gave, so its size is roughly a lower limit. Stiff vibrations are the harmonic ones above 1300 cm⁻¹, of the atoms around the reacting bonds alone. A slab's gap and edges are those of the whole thin slab at its k-points, surface states and underside included, so they aren't the material's own. Those points omit Γ, so they can overstate even the slab's gap, and serve only to compare states. Where a molecule has no bound empty level, its LUMO is a state of its box. The dipole is the whole cell's, and is positive where its positive end is on top. Bader's charges are left out where their basins were doubtful, and on a slab with covalent bonds between like atoms, where their signs can mislead. Hirshfeld's are on another scale, and are usually several times smaller. ", "in_order": [{"state": "the surface before the step", "is": "a minimum", "lengths_Å": {"Ge46–Ge37": 2.45}, "stiff_vibrations_per_cm": [2058, 2070], "bonded_neighbours_Å": {"Ge37": "Ge47 2.44, Ge52 2.44, Ge28 2.45, Ge46 2.45", "Ge46": "O72 1.80, Ge39 2.42, Ge40 2.45, Ge37 2.45"}, "hirshfeld_charges_e": {"Ge37": 0.0, "Ge46": 0.16}, "gap_eV": {"r²SCAN+rVV10": 1.49, "HSE06-D3(BJ)": 1.82}, "band_edges_from_the_vacuum_eV": {"r²SCAN+rVV10": {"highest_filled": -4.68, "lowest_empty": -3.19}, "HSE06-D3(BJ)": {"highest_filled": -4.85, "lowest_empty": -3.03}}, "dipole_e_Å": 0.0}, {"state": "the arriving gas", "is": "a molecule of H₂O", "lengths_Å": {"O77–H78": 0.96}, "stiff_vibrations_per_cm": [1629, 3778, 3882], "bonded_neighbours_Å": {"O77": "H78 0.96, H79 0.96", "H78": "O77 0.96"}, "hirshfeld_charges_e": {"O77": -0.31, "H78": 0.15}, "homo_lumo_gap_eV": {"r²SCAN+rVV10": 7.19, "HSE06-D3(BJ)": 7.95}}, {"state": "the path's start", "is": "a minimum", "energy_eV": -0.35, "lengths_Å": {"Ge46–O77": 4.1, "Ge37–H78": 4.35, "O77–H78": 0.96, "Ge46–Ge37": 2.43}, "stiff_vibrations_per_cm": [1637, 2078, 2116, 3507, 3830], "bonded_neighbours_Å": {"Ge37": "Ge46 2.43, Ge52 2.43, Ge47 2.43, Ge28 2.45", "Ge46": "O72 1.82, Ge37 2.43, Ge39 2.44, Ge40 2.45", "O77": "H78 0.96, H79 0.98", "H78": "O77 0.96"}, "hirshfeld_charges_e": {"Ge37": 0.01, "Ge46": 0.16, "O77": -0.32, "H78": 0.14}, "gap_eV": {"r²SCAN+rVV10": 1.48, "HSE06-D3(BJ)": 1.81}, "dipole_e_Å": -0.11}, {"state": "the saddle", "is": "a saddle", "energy_eV": 1.72, "lengths_Å": {"Ge46–O77": 1.92, "Ge37–H78": 1.72, "O77–H78": 1.26, "Ge46–Ge37": 3.33}, "angles_deg": {"H78–O77–Ge46": 82, "Ge37–Ge46–O77": 63, "O77–H78–Ge37": 177, "Ge46–Ge37–H78": 35}, "imaginary_wavenumber_per_cm": 841, "stiff_vibrations_per_cm": [2025, 2054, 3703], "bonded_neighbours_Å": {"Ge37": "H78 1.72, Ge28 2.41, Ge47 2.42, Ge52 2.42", "Ge46": "O72 1.81, O77 1.92, Ge39 2.43, Ge40 2.43", "O77": "H79 0.97, Ge46 1.92", "H78": "Ge37 1.72"}, "hirshfeld_charges_e": {"Ge37": -0.05, "Ge46": 0.28, "O77": -0.2, "H78": 0.01}, "gap_eV": {"r²SCAN+rVV10": 1.45, "HSE06-D3(BJ)": 1.79}, "dipole_e_Å": 0.18}, {"state": "the path's end", "is": "a minimum", "energy_eV": 0.72, "lengths_Å": {"Ge46–O77": 1.81, "Ge37–H78": 1.54, "O77–H78": 2.4, "Ge46–Ge37": 3.4}, "stiff_vibrations_per_cm": [2013, 2079, 2087, 3787], "bonded_neighbours_Å": {"Ge37": "H78 1.54, Ge28 2.40, Ge47 2.41, Ge52 2.41", "Ge46": "O77 1.81, O72 1.82, Ge39 2.45, Ge40 2.46", "O77": "H79 0.96, Ge46 1.81", "H78": "Ge37 1.54"}, "hirshfeld_charges_e": {"Ge37": 0.06, "Ge46": 0.29, "O77": -0.3, "H78": -0.09}, "gap_eV": {"r²SCAN+rVV10": 1.47, "HSE06-D3(BJ)": 1.81}, "dipole_e_Å": 0.15}]}, "structures": {"about": "Positions in Å of the reacting groups and the atoms that hold them, with the vacuum along +z. The minima and saddles are r²SCAN+rVV10's. The slab is periodic in its plane, so two bonded atoms may be printed a cell apart.", "the path's start": "Ge28 1.99 8.09 11.62; Ge37 1.97 8.11 14.07; Ge39 4.01 4.60 14.06; Ge40 6.02 8.09 14.08; Ge46 3.98 6.94 14.78; Ge47 2.00 10.41 14.87; Ge52 -0.01 6.92 14.84; O72 3.83 6.97 16.60; O77 1.91 8.36 18.03; H78 1.27 7.72 18.34; H79 2.56 7.83 17.53", "the saddle": "Ge28 2.01 8.08 11.59; Ge37 2.05 8.05 14.01; Ge39 4.04 4.51 14.11; Ge40 6.10 8.13 14.13; Ge46 4.70 6.52 15.30; Ge47 1.95 10.35 14.78; Ge52 0.01 7.00 14.76; O72 5.72 5.82 16.62; O77 3.45 7.31 16.53; H78 2.84 7.59 15.46; H79 2.95 6.62 17.00", "the path's end": "Ge28 1.94 8.12 11.50; Ge37 1.93 8.12 13.90; Ge39 4.08 4.53 14.15; Ge40 6.10 8.07 14.16; Ge46 4.57 6.58 15.39; Ge47 2.07 10.35 14.83; Ge52 0.07 6.89 14.82; O72 5.63 5.89 16.70; O77 3.29 7.35 16.41; H78 3.27 7.36 14.01; H79 3.35 7.01 17.31"}, "run_times": ["relaxations with the learned potential PET-MAD and D3(BJ) (76 atoms): 73 s on 8 vCPUs (AMD EPYC).", "search for the step's paths with the learned potential PET-MAD and D3(BJ) (79 atoms): 856 s on 16 vCPUs (AMD EPYC).", "starts for a second search with the learned potential PET-MAD and D3(BJ) (79 atoms): 172 s on 8 vCPUs (Intel Xeon).", "searches for saddles and their ends with a learned potential, and not DFT (79 atoms): 18 s on one shared H100.", "single points on a second search's paths with the learned potential PET-MAD and D3(BJ) (79 atoms): 24 s on 4 vCPUs (AMD EPYC).", "search for the lowest product with the learned potential PET-MAD and D3(BJ) (79 atoms): 242 s on 16 vCPUs (AMD EPYC).", "first guesses at the step's saddles with the learned potential PET-MAD and D3(BJ) (79 atoms): 264 s on 16 vCPUs (AMD EPYC).", "relaxations with a learned potential, and not DFT (79 atoms): 25 s on one shared H100.", "checks of the proposed structures with the learned potential PET-MAD and D3(BJ) (79 atoms): 16 s on 8 vCPUs (Intel Xeon).", "single points of a molecule or a capped cluster in HSE06-D3(BJ), ωB97M-V, r²SCAN+rVV10, in a triple-zeta basis, in PySCF, 4 runs (24 to 27 atoms): 189 to 347 s each on 16 vCPUs (AMD EPYC, Intel Xeon).", "single points of a molecule or a capped cluster in HSE06-D3(BJ), ωB97M-V, r²SCAN+rVV10, in a triple-zeta basis, in PySCF (3 atoms): 12 s on 8 vCPUs (AMD EPYC)."]}